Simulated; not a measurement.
{"material": "amorphous Ga₄₃Sn₂₆In₂₅W₆ oxide", "nominal_atomic_percent": {"Ga": 15.81, "In": 9.19, "O": 63.24, "Sn": 9.56, "W": 2.21}, "how_its_cells_were_made": "The learned potential PET-MAD-S 1.6 cooled 6 melts of about 102 atoms (starting temperature 3600 to 3800 K) at 79 to 83 K/ps, with its pressure corrected to DFT's, to 45% of their starting temperature, and then to 300 K in a few ps. VASP, in r²SCAN+rVV10 without spin, then relaxed each glass's atoms and volume at 0 K. Springs kept the hot anions from pairing. So fast a quench leaves more disorder than a real glass has, and the composition may really crystallise or unmix.", "cell": "Number 4 of 6. One cell's values scatter about the glass's.", "atoms_in_the_cell": {"Ga": 16, "In": 10, "O": 65, "Sn": 10, "W": 2}, "structure": {"method": "A learned potential's quench, last relaxed in r²SCAN+rVV10 by our DFT code.", "cubic_cell_side_angstrom": 10.901, "positions_angstrom": {"Ga": [[9.38, 10.54, 5.24], [2.16, 6.23, 5.31], [10.38, 5.18, 4.19], [5.95, 5.77, 9.65], [3.88, 8.06, 3.62], [2.55, 9.95, 8.67], [8.24, 7.83, 3.75], [6.43, 1.91, 5.55], [0.0, 5.9, 7.51], [9.34, 9.79, 1.56], [6.11, 9.69, 1.91], [4.27, 7.63, 7.17], [3.32, 0.55, 6.42], [6.7, 10.55, 9.33], [1.36, 0.15, 0.4], [1.72, 2.96, 5.45]], "In": [[7.69, 2.58, 9.16], [7.66, 8.12, 10.4], [0.58, 8.37, 3.14], [3.88, 8.29, 10.74], [2.49, 5.08, 10.75], [3.3, 0.26, 3.27], [7.36, 5.08, 4.51], [3.94, 4.22, 3.62], [0.37, 8.01, 10.54], [9.78, 10.54, 9.0]], "O": [[5.12, 0.32, 1.92], [2.65, 3.18, 9.77], [4.94, 2.39, 0.19], [9.83, 7.42, 7.54], [3.52, 8.37, 8.65], [10.49, 4.72, 6.14], [7.86, 9.37, 8.41], [5.12, 0.63, 5.96], [4.02, 6.25, 3.05], [2.06, 7.09, 0.21], [3.16, 0.8, 8.28], [0.83, 2.46, 6.96], [4.28, 3.05, 7.26], [9.52, 8.14, 2.43], [4.71, 6.01, 8.0], [10.03, 2.61, 1.78], [0.78, 9.21, 8.81], [3.64, 7.31, 5.42], [10.84, 9.29, 4.88], [2.35, 9.84, 6.72], [8.19, 8.74, 5.5], [2.75, 10.11, 10.57], [5.96, 1.22, 8.77], [5.74, 9.24, 10.2], [4.46, 5.99, 10.84], [7.62, 0.35, 5.67], [1.35, 7.0, 6.78], [6.81, 6.61, 3.27], [0.35, 9.73, 1.23], [4.52, 9.69, 4.28], [5.7, 4.13, 2.17], [9.76, 5.21, 2.26], [7.4, 1.91, 1.41], [9.88, 1.49, 5.0], [2.47, 9.09, 2.96], [7.06, 5.83, 6.44], [5.85, 8.5, 6.72], [6.09, 4.01, 9.04], [8.88, 3.69, 4.34], [8.23, 0.71, 9.82], [9.26, 10.88, 3.09], [8.32, 3.91, 10.78], [7.48, 2.92, 6.79], [7.33, 6.74, 8.88], [5.62, 3.95, 5.07], [1.88, 1.15, 1.86], [0.48, 1.07, 9.89], [9.65, 2.93, 8.39], [9.54, 9.01, 10.49], [2.48, 1.33, 4.99], [6.97, 6.32, 0.39], [4.91, 8.25, 1.74], [7.62, 9.73, 0.93], [2.78, 4.49, 5.38], [10.17, 10.49, 7.0], [6.79, 1.96, 3.71], [9.06, 6.4, 4.62], [0.47, 3.87, 0.16], [6.96, 9.27, 3.47], [2.56, 4.21, 1.82], [0.95, 6.41, 3.94], [0.7, 3.53, 3.97], [9.99, 6.21, 10.6], [4.22, 2.22, 3.13], [0.9, 4.95, 8.78]], "Sn": [[4.33, 2.28, 9.09], [0.77, 2.9, 8.94], [9.57, 2.93, 6.34], [5.57, 6.2, 1.77], [7.79, 7.66, 7.17], [5.62, 4.5, 7.03], [6.26, 9.85, 5.29], [0.49, 8.88, 6.76], [8.77, 1.91, 3.2], [1.07, 2.95, 2.1]], "W": [[5.69, 2.2, 1.83], [9.74, 4.68, 0.58]]}}, "density": {"method": "The volume that VASP's r²SCAN+rVV10 gave after the learned potential's quench.", "known_error": "It was 4% from the measured density (root mean square) in 45 oxide glasses and dense films.", "g_per_cm3": 6.23}, "thermal_conductivity": {"method": "Calculated by the harmonic theory of Allen and Feldman, in r²SCAN+rVV10 without spin, by our plane-wave PAW DFT code. That relaxed the cell's atoms again at its volume, to 0.003 eV/Å, and found its force constants by perturbation theory, at 500 eV and Γ. They were interpolated to 4×4×4 wavevectors, with the long-ranged forces of the Born charges. A mode's diffusivity sums its couplings to the others by the heat flux, and we gave that sum's delta function a Gaussian's standard deviation of 1 meV, which is four spacings of the lower half of the modes. The modes have Bose–Einstein statistics, and the structure is frozen at every temperature. Anharmonicity, the long free paths of sound waves, any electrons' heat and a film's interfaces are left out.", "known_error": "It usually reads low, and it failed its check on films. For about 55 bulk oxide glasses at room temperature, it gave a median 0.8 of the measured value, and 0.65 to 1.1 for eight in ten. About a quarter of those were measured as diffusivities, which we multiplied by our own heat capacities. For 19 oxide and nitride films the median was 0.8 too, but that range was 0.5 to 1.6, and it predicted the changes between one laboratory's films no better than assuming none. In–Zn and In–Ga–Zn oxides read 0.45 to 0.75, and no oxide of Hf or Zr could be checked. Other temperatures are nearly unchecked, and the cold values can be much lower still, as Si₃N₄'s was at 100 K.", "at_300_k_w_per_m_k": 0.782, "along_x_y_and_z_at_300_k_w_per_m_k": [0.744, 0.822, 0.78], "by_temperature_w_per_m_k": {"100 K": 0.433, "150 K": 0.574, "200 K": 0.669, "250 K": 0.735, "300 K": 0.782, "400 K": 0.84, "500 K": 0.872, "600 K": 0.891}}, "dielectric_response": {"method": "Perturbation theory in r²SCAN+rVV10 by our DFT code, on a shifted 2×2×2 mesh, with the ions' part from the harmonic modes at Γ. One soft mode can dominate that part in a cell.", "known_error": "These weren't themselves checked against measurements. In 356 oxide cells both constants were a median 2% above those of a method in VASP, whose static constant erred by about 25% against measured oxides. That one was 1.6 to 1.8 times too high for five of nine films with much La or Zr, and only 0.4 to 0.6 of the four highest measured constants, those of Nb₂O₅, SrTa₂O₆, LaLuO₃ and a bismuth borate.", "electronic_dielectric_constant": 4.06, "static_dielectric_constant": 12.9, "mean_born_charges_e": {"Ga": 3.05, "In": 3.34, "O": -2.06, "Sn": 4.07, "W": 5.41}}, "run_times": ["r²SCAN+rVV10 relaxation, perturbation theory with a field and Allen–Feldman sums in our DFT code (103 atoms): 564 s on 16 vCPUs (AMD EPYC)."]}